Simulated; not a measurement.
{"material": "amorphous Si₁O₀.₈N₀.₈ on InP", "family": "amorphous insulators on silicon, germanium and other cubic channels", "design": {"channel": "InP", "host": "Si", "guest": null, "share": 0.3, "nitrogen": 0.5}, "what": "one periodic stack of amorphous Si₁O₀.₈N₀.₈ and InP(001), with two interfaces", "formula": "In48N58O59P40Si67", "method": "A stack is periodic, with two abrupt interfaces on InP(001), and has no native oxide, interlayer, hydrogen or fixed charge. Both of the channel's faces end in In. The insulator has just enough extra anions to take the electrons of the faces' cut bonds. The insulator was melted and quenched between the faces by the learned potential PET-MAD, with every mass set to 25 u, under restraints that keep the channel whole, its back bonds free of anions, the anions apart and the film unpolarised. Then r²SCAN relaxed it for up to about eight steps at one k-point, with the channel's inner planes held, and lined up the two sides by the potentials at their atoms. The insulator's edges are medians over 5 cells of the glass alone, which PET-MAD quenched and r²SCAN relaxed. They are from PBE0 with 1/ε∞ of exact exchange, in one snapshot of PET-MAD's zero-point and 300 K vibrations. The channel's edges are HSE06's at r²SCAN's lattice, with the valence edge raised as spin–orbit coupling raises r²SCAN's. The code is our DFT code, but for the channel's lattice and spin–orbit shift and the glass's ε∞, which are VASP's.", "check_against_measurements": {"summary": "This method failed its check, against internal photoemission from one group on 12 channels and photoemission from seven groups on silicon. Between channels, a change in the insulator's conduction edge over the channel's valence edge was 0.68 eV off (root mean square), where 0.5 was allowed and predicting no change gives 0.70. A change of insulator was 0.69 eV off for electrons, against 0.64, and 0.87 for holes, against 0.92. Without silica, both were about twice as far off as predicting no change. Against internal photoemission, the conduction edges of insulators other than silica lay 0.5 eV too low on silicon, on average, and 0.5 eV too high on germanium. Barriers for holes were 0.7 eV too high on average, and Al₂O₃'s and HfO₂'s on silicon 0.9 to 2.3 eV too high. Nine of the alloy channels weren't compared, SiGe among them. The channel's gap, which the barrier for electrons subtracts, is unchecked, as are the density, the permittivity and the bonds.", "properties": {}}, "caveats": ["The potential feels no long-range field, and it sets where the ions near the interface end up, and so the interface's dipole. Melting eight pairs again in r²SCAN moved their mean barriers by up to 0.7 eV, and the standard errors leave that out.", "A stack has a gap if r²SCAN gives it over 0.3 eV at its one k-point. The others are averaged in, and the mean is unsound if they are the majority.", "By our own rule, a cell is partly crystallised if its cations' strongest Bragg peak is over half a perfect crystal's. Glassy ones have 0.15 to 0.4 of it, and some lie between.", "The hybrid's gaps of these glasses can miss those of real films by about 2 eV either way. Silica's is 9.9 eV against a measured 8.9 (Afanas'ev and Stesmans, 2000)."], "this_stack": {"electron_barrier_ev": null, "hole_barrier_ev": null, "r2scan_gap_at_one_k_point_ev": 0.051}, "mean_of_all_stacks": {"electron_barrier_ev": null, "hole_barrier_ev": null, "percent_with_a_gap": 20.0}, "partly_crystallised": false, "strongest_bragg_peak_of_the_cations": 0.232, "mean_atom_of_the_channel_faces": {"bonds_to_insulator_anions": 2.0, "bonds_to_insulator_cations": 0.562, "bonds_along_the_face": 0.125, "share_with_under_four_bonds": 0.25}, "largest_force_left_ev_angstrom": 0.15, "quench_ps": 13.8, "structure_from_learned_potential": {"lattice_angstrom": [[11.81, 0.0, 0.0], [0.0, 11.81, 0.0], [0.0, 0.0, 34.374]], "sites_fractional": [["In", 0.0182, 0.0116, 0.43], ["In", 0.2411, 0.2433, 0.437], ["In", 0.0728, 0.578, 0.4296], ["In", 0.2561, 0.7718, 0.4276], ["In", 0.492, 0.987, 0.431], ["In", 0.7582, 0.241, 0.4354], ["In", 0.5317, 0.5317, 0.416], ["In", 0.8067, 0.7944, 0.4278], ["P", 0.1283, 0.3828, 0.3932], ["P", 0.3836, 0.1353, 0.3902], ["P", 0.1271, 0.88, 0.3822], ["P", 0.3739, 0.6345, 0.384], ["P", 0.6363, 0.3718, 0.3857], ["P", 0.8838, 0.133, 0.3879], ["P", 0.6358, 0.8763, 0.3885], ["P", 0.8881, 0.6276, 0.3885], ["In", 0.0061, 0.2581, 0.3455], ["In", 0.2583, 0.0094, 0.3453], ["In", 0.0016, 0.752, 0.3425], ["In", 0.2516, 0.4967, 0.3444], ["In", 0.503, 0.2537, 0.3443], ["In", 0.7547, 0.0059, 0.3453], ["In", 0.5085, 0.7586, 0.3433], ["In", 0.7591, 0.5052, 0.3447], ["P", 0.125, 0.125, 0.3006], ["P", 0.375, 0.375, 0.3006], ["P", 0.125, 0.625, 0.3006], ["P", 0.375, 0.875, 0.3006], ["P", 0.625, 0.125, 0.3006], ["P", 0.875, 0.375, 0.3006], ["P", 0.625, 0.625, 0.3006], ["P", 0.875, 0.875, 0.3006], ["In", 0.0, 0.0, 0.2577], ["In", 0.25, 0.25, 0.2577], ["In", 0.0, 0.5, 0.2577], ["In", 0.25, 0.75, 0.2577], ["In", 0.5, 0.0, 0.2577], ["In", 0.75, 0.25, 0.2577], ["In", 0.5, 0.5, 0.2577], ["In", 0.75, 0.75, 0.2577], ["P", 0.125, 0.375, 0.2147], ["P", 0.375, 0.125, 0.2147], ["P", 0.125, 0.875, 0.2147], ["P", 0.375, 0.625, 0.2147], ["P", 0.625, 0.375, 0.2147], ["P", 0.875, 0.125, 0.2147], ["P", 0.625, 0.875, 0.2147], ["P", 0.875, 0.625, 0.2147], ["In", 0.0, 0.25, 0.1718], ["In", 0.25, 0.0, 0.1718], ["In", 0.0, 0.75, 0.1718], ["In", 0.25, 0.5, 0.1718], ["In", 0.5, 0.25, 0.1718], ["In", 0.75, 0.0, 0.1718], ["In", 0.5, 0.75, 0.1718], ["In", 0.75, 0.5, 0.1718], ["P", 0.125, 0.125, 0.1288], ["P", 0.375, 0.375, 0.1288], ["P", 0.125, 0.625, 0.1288], ["P", 0.375, 0.875, 0.1288], ["P", 0.625, 0.125, 0.1288], ["P", 0.875, 0.375, 0.1288], ["P", 0.625, 0.625, 0.1288], ["P", 0.875, 0.875, 0.1288], ["In", 0.9994, 0.9961, 0.0859], ["In", 0.2461, 0.2556, 0.0868], ["In", 0.9907, 0.5101, 0.0856], ["In", 0.2418, 0.7575, 0.0865], ["In", 0.5059, 0.9962, 0.0873], ["In", 0.7546, 0.2443, 0.087], ["In", 0.5002, 0.5011, 0.0872], ["In", 0.7456, 0.7551, 0.085], ["P", 0.1234, 0.388, 0.0446], ["P", 0.3739, 0.1196, 0.0475], ["P", 0.1072, 0.8653, 0.0403], ["P", 0.3676, 0.6246, 0.0486], ["P", 0.6413, 0.3832, 0.0465], ["P", 0.8592, 0.1028, 0.0419], ["P", 0.6401, 0.8967, 0.0371], ["P", 0.8462, 0.6147, 0.0398], ["In", 0.9965, 0.2387, 0.0152], ["In", 0.2399, 0.0025, 0.0056], ["In", 0.9613, 0.7327, 0.9956], ["In", 0.2402, 0.5105, 0.997], ["In", 0.5092, 0.2502, 0.0164], ["In", 0.7606, 0.0065, 0.9768], ["In", 0.4902, 0.7665, 0.0155], ["In", 0.7491, 0.4713, 0.9875], ["N", 0.0231, 0.4722, 0.6872], ["N", 0.8856, 0.6874, 0.577], ["N", 0.2252, 0.3985, 0.7755], ["N", 0.7866, 0.3684, 0.4722], ["O", 0.8122, 0.2454, 0.7751], ["N", 0.1615, 0.8318, 0.7331], ["N", 0.6749, 0.2501, 0.6533], ["O", 0.1004, 0.6724, 0.8855], ["Si", 0.8619, 0.9531, 0.6529], ["O", 0.5456, 0.6254, 0.7534], ["N", 0.2082, 0.2173, 0.4995], ["Si", 0.9738, 0.3478, 0.7088], ["O", 0.9725, 0.4463, 0.8941], ["Si", 0.0816, 0.6771, 0.9323], ["Si", 0.6598, 0.0239, 0.4922], ["Si", 0.3149, 0.1711, 0.9187], ["N", 0.8156, 0.8724, 0.6918], ["O", 0.2795, 0.9587, 0.8635], ["N", 0.2764, 0.9609, 0.787], ["N", 0.0341, 0.042, 0.4973], ["N", 0.4441, 0.6856, 0.9453], ["O", 0.0057, 0.0884, 0.7599], ["N", 0.4701, 0.3952, 0.6585], ["Si", 0.7162, 0.8234, 0.8953], ["N", 0.5968, 0.85, 0.7326], ["Si", 0.4145, 0.3501, 0.9483], ["O", 0.4671, 0.8554, 0.6621], ["N", 0.3962, 0.6509, 0.8659], ["Si", 0.7726, 0.1169, 0.7885], ["Si", 0.93, 0.0932, 0.8655], ["Si", 0.0877, 0.4427, 0.5682], ["O", 0.7693, 0.7255, 0.4803], ["Si", 0.2115, 0.9302, 0.6988], ["Si", 0.5243, 0.1288, 0.8028], ["O", 0.6916, 0.6745, 0.6333], ["N", 0.467, 0.8836, 0.899], ["Si", 0.3083, 0.7477, 0.9573], ["O", 0.6525, 0.1065, 0.454], ["N", 0.4711, 0.0926, 0.7611], ["Si", 0.8499, 0.7269, 0.6962], ["N", 0.9949, 0.5829, 0.9556], ["Si", 0.909, 0.8624, 0.913], ["N", 0.0613, 0.0881, 0.8421], ["Si", 0.6869, 0.5487, 0.8214], ["Si", 0.7172, 0.9316, 0.7247], ["O", 0.4833, 0.2574, 0.8172], ["Si", 0.3774, 0.2718, 0.8447], ["O", 0.0925, 0.5167, 0.6091], ["Si", 0.1035, 0.7101, 0.7188], ["N", 0.5763, 0.5878, 0.4717], ["Si", 0.3641, 0.9465, 0.8251], ["Si", 0.4989, 0.5064, 0.5016], ["Si", 0.0955, 0.664, 0.8385], ["N", 0.7173, 0.6873, 0.7995], ["O", 0.1041, 0.3733, 0.9513], ["Si", 0.3348, 0.705, 0.8227], ["Si", 0.1406, 0.2356, 0.9496], ["N", 0.136, 0.592, 0.7451], ["O", 0.7184, 0.4507, 0.79], ["N", 0.2326, 0.1537, 0.7526], ["N", 0.346, 0.9703, 0.7115], ["O", 0.6574, 0.137, 0.8129], ["N", 0.8755, 0.3701, 0.9601], ["N", 0.4764, 0.0303, 0.8372], ["N", 0.5237, 0.9826, 0.4963], ["N", 0.9078, 0.2277, 0.8857], ["Si", 0.1737, 0.0733, 0.4931], ["Si", 0.1835, 0.7589, 0.6331], ["N", 0.1957, 0.7529, 0.8177], ["N", 0.1779, 0.4715, 0.5302], ["O", 0.6692, 0.9258, 0.8683], ["Si", 0.628, 0.2074, 0.9266], ["N", 0.1037, 0.3206, 0.8463], ["N", 0.9275, 0.8839, 0.458], ["N", 0.9203, 0.8872, 0.6186], ["O", 0.4067, 0.2212, 0.8881], ["O", 0.6779, 0.4784, 0.6712], ["O", 0.3424, 0.3533, 0.5487], ["N", 0.7787, 0.8667, 0.9388], ["N", 0.413, 0.4594, 0.982], ["O", 0.1014, 0.7669, 0.5961], ["O", 0.7567, 0.5457, 0.5232], ["Si", 0.6524, 0.7127, 0.7529], ["Si", 0.4459, 0.7343, 0.6399], ["N", 0.5277, 0.2621, 0.9566], ["N", 0.7522, 0.1675, 0.9486], ["N", 0.5071, 0.643, 0.6739], ["Si", 0.2216, 0.2929, 0.7407], ["O", 0.3439, 0.8428, 0.9904], ["O", 0.2461, 0.4657, 0.6575], ["O", 0.1262, 0.3078, 0.5726], ["O", 0.3375, 0.6006, 0.7915], ["Si", 0.4479, 0.6331, 0.7192], ["N", 0.3568, 0.526, 0.7206], ["O", 0.272, 0.1908, 0.8327], ["Si", 0.813, 0.224, 0.6526], ["Si", 0.3568, 0.423, 0.683], ["N", 0.8427, 0.7851, 0.8745], ["O", 0.1931, 0.8757, 0.6564], ["O", 0.9304, 0.9944, 0.899], ["O", 0.4144, 0.8163, 0.819], ["O", 0.3779, 0.4592, 0.4838], ["Si", 0.8351, 0.3766, 0.784], ["O", 0.2788, 0.9945, 0.5119], ["Si", 0.1039, 0.13, 0.731], ["N", 0.2987, 0.2699, 0.9538], ["O", 0.7982, 0.5117, 0.5981], ["O", 0.9916, 0.1881, 0.9542], ["N", 0.9489, 0.4462, 0.5545], ["Si", 0.4301, 0.5069, 0.8633], ["Si", 0.171, 0.8619, 0.7839], ["Si", 0.263, 0.5304, 0.758], ["N", 0.3312, 0.4109, 0.8467], ["O", 0.1874, 0.072, 0.4442], ["N", 0.866, 0.0569, 0.8218], ["N", 0.5783, 0.5024, 0.8534], ["N", 0.3788, 0.859, 0.4561], ["Si", 0.999, 0.5426, 0.7316], ["N", 0.0123, 0.8049, 0.9412], ["Si", 0.4771, 0.7105, 0.5513], ["N", 0.7827, 0.9927, 0.5104], ["O", 0.39, 0.7569, 0.7264], ["N", 0.4572, 0.4514, 0.9103], ["Si", 0.1952, 0.4136, 0.8247], ["Si", 0.9861, 0.4493, 0.9413], ["N", 0.9254, 0.4312, 0.7493], ["N", 0.0879, 0.2691, 0.7204], ["Si", 0.9206, 0.9492, 0.5033], ["Si", 0.456, 0.8702, 0.7097], ["Si", 0.8555, 0.3599, 0.5826], ["Si", 0.5517, 0.9893, 0.8764], ["Si", 0.8725, 0.2389, 0.9356], ["O", 0.5806, 0.4051, 0.5164], ["O", 0.3108, 0.7096, 0.6304], ["N", 0.9607, 0.686, 0.7252], ["N", 0.6326, 0.52, 0.9433], ["Si", 0.862, 0.5605, 0.5554], ["N", 0.1761, 0.1725, 0.9053], ["O", 0.3137, 0.315, 0.7078], ["Si", 0.6023, 0.3633, 0.6599], ["Si", 0.4892, 0.5451, 0.9511], ["O", 0.6071, 0.7116, 0.5348], ["Si", 0.3327, 0.9314, 0.9052], ["O", 0.0438, 0.902, 0.7965], ["O", 0.1538, 0.1563, 0.9907], ["O", 0.9682, 0.6798, 0.8209], ["O", 0.8956, 0.3863, 0.8259], ["O", 0.8915, 0.666, 0.6557], ["N", 0.2029, 0.6549, 0.9616], ["Si", 0.6086, 0.4455, 0.8997], ["Si", 0.1518, 0.1868, 0.8563], ["O", 0.4009, 0.8155, 0.5358], ["Si", 0.6754, 0.6532, 0.4992], ["N", 0.7272, 0.6661, 0.7123], ["Si", 0.8374, 0.6936, 0.8358], ["Si", 0.3404, 0.0567, 0.7527], ["Si", 0.9978, 0.0304, 0.802], ["O", 0.4988, 0.7283, 0.5975], ["Si", 0.4827, 0.7384, 0.8976], ["Si", 0.2153, 0.3098, 0.5359], ["O", 0.6191, 0.7238, 0.8942], ["Si", 0.6474, 0.6109, 0.673], ["O", 0.3402, 0.0414, 0.9344], ["O", 0.6581, 0.3171, 0.8976], ["O", 0.5806, 0.0927, 0.9059], ["O", 0.139, 0.5369, 0.8297], ["Si", 0.9678, 0.3461, 0.8623], ["Si", 0.7181, 0.3933, 0.5117], ["Si", 0.3931, 0.9145, 0.5016], ["N", 0.8926, 0.277, 0.6167], ["O", 0.789, 0.5726, 0.8528], ["O", 0.8753, 0.2697, 0.6931], ["O", 0.9665, 0.8669, 0.5397], ["N", 0.4253, 0.5778, 0.5395], ["Si", 0.8157, 0.6411, 0.6178], ["O", 0.1308, 0.6666, 0.6685], ["O", 0.1221, 0.0353, 0.6975], ["Si", 0.9696, 0.8118, 0.5819], ["N", 0.7614, 0.0304, 0.7511], ["Si", 0.1218, 0.5166, 0.6551], ["Si", 0.3203, 0.4811, 0.5293], ["O", 0.752, 0.3358, 0.5532], ["O", 0.2608, 0.8287, 0.9227], ["O", 0.8307, 0.0815, 0.6579]]}, "structure_after_r2scan": {"lattice_angstrom": [[11.81, 0.0, 0.0], [0.0, 11.81, 0.0], [0.0, 0.0, 34.374]], "sites_fractional": [["In", 0.0145, 0.0063, 0.4303], ["In", 0.2412, 0.2389, 0.4387], ["In", 0.0775, 0.5706, 0.4302], ["In", 0.2562, 0.7582, 0.4283], ["In", 0.4889, 0.9804, 0.4296], ["In", 0.7525, 0.2311, 0.433], ["In", 0.529, 0.5193, 0.4142], ["In", 0.7957, 0.7785, 0.4265], ["P", 0.1301, 0.3776, 0.3937], ["P", 0.3823, 0.134, 0.3907], ["P", 0.126, 0.874, 0.3837], ["P", 0.3747, 0.6281, 0.3828], ["P", 0.6369, 0.3649, 0.3837], ["P", 0.885, 0.1284, 0.3874], ["P", 0.6338, 0.8724, 0.3874], ["P", 0.8906, 0.6209, 0.3885], ["In", 0.0062, 0.2576, 0.3456], ["In", 0.2552, 0.0075, 0.3462], ["In", 0.0003, 0.75, 0.3427], ["In", 0.2488, 0.4938, 0.344], ["In", 0.4997, 0.2502, 0.3433], ["In", 0.7538, 0.0038, 0.345], ["In", 0.5061, 0.7552, 0.3428], ["In", 0.7583, 0.5041, 0.3442], ["P", 0.125, 0.125, 0.3006], ["P", 0.375, 0.375, 0.3006], ["P", 0.125, 0.625, 0.3006], ["P", 0.375, 0.875, 0.3006], ["P", 0.625, 0.125, 0.3006], ["P", 0.875, 0.375, 0.3006], ["P", 0.625, 0.625, 0.3006], ["P", 0.875, 0.875, 0.3006], ["In", 0.0, 0.0, 0.2577], ["In", 0.25, 0.25, 0.2577], ["In", 0.0, 0.5, 0.2577], ["In", 0.25, 0.75, 0.2577], ["In", 0.5, 0.0, 0.2577], ["In", 0.75, 0.25, 0.2577], ["In", 0.5, 0.5, 0.2577], ["In", 0.75, 0.75, 0.2577], ["P", 0.125, 0.375, 0.2147], ["P", 0.375, 0.125, 0.2147], ["P", 0.125, 0.875, 0.2147], ["P", 0.375, 0.625, 0.2147], ["P", 0.625, 0.375, 0.2147], ["P", 0.875, 0.125, 0.2147], ["P", 0.625, 0.875, 0.2147], ["P", 0.875, 0.625, 0.2147], ["In", 0.0, 0.25, 0.1718], ["In", 0.25, 0.0, 0.1718], ["In", 0.0, 0.75, 0.1718], ["In", 0.25, 0.5, 0.1718], ["In", 0.5, 0.25, 0.1718], ["In", 0.75, 0.0, 0.1718], ["In", 0.5, 0.75, 0.1718], ["In", 0.75, 0.5, 0.1718], ["P", 0.125, 0.125, 0.1288], ["P", 0.375, 0.375, 0.1288], ["P", 0.125, 0.625, 0.1288], ["P", 0.375, 0.875, 0.1288], ["P", 0.625, 0.125, 0.1288], ["P", 0.875, 0.375, 0.1288], ["P", 0.625, 0.625, 0.1288], ["P", 0.875, 0.875, 0.1288], ["In", 0.9899, 0.0073, 0.0861], ["In", 0.2433, 0.255, 0.0861], ["In", 0.9876, 0.5112, 0.085], ["In", 0.2441, 0.7556, 0.0872], ["In", 0.5005, 0.0017, 0.0862], ["In", 0.7488, 0.2497, 0.0856], ["In", 0.5048, 0.4975, 0.0868], ["In", 0.7488, 0.7513, 0.0834], ["P", 0.1063, 0.3753, 0.0439], ["P", 0.3779, 0.1317, 0.0448], ["P", 0.1207, 0.8856, 0.0439], ["P", 0.3586, 0.612, 0.0485], ["P", 0.6532, 0.4008, 0.0427], ["P", 0.8416, 0.0977, 0.0412], ["P", 0.6235, 0.8862, 0.0359], ["P", 0.861, 0.6257, 0.036], ["In", 0.9672, 0.2386, 0.0099], ["In", 0.2453, 0.015, 0.0026], ["In", 0.0006, 0.7577, 0.0021], ["In", 0.2261, 0.4967, 0.9998], ["In", 0.51, 0.2767, 0.0145], ["In", 0.7257, 0.9848, 0.9754], ["In", 0.4711, 0.7568, 0.0133], ["In", 0.7657, 0.4989, 0.976], ["N", 0.9974, 0.4469, 0.6854], ["N", 0.862, 0.6676, 0.5755], ["N", 0.1999, 0.374, 0.774], ["N", 0.7697, 0.3555, 0.4712], ["O", 0.781, 0.2213, 0.7724], ["N", 0.1351, 0.8064, 0.7323], ["N", 0.65, 0.2305, 0.6478], ["O", 0.0696, 0.6458, 0.8862], ["Si", 0.8372, 0.9293, 0.6513], ["O", 0.5201, 0.6001, 0.7517], ["N", 0.199, 0.2075, 0.4998], ["Si", 0.9464, 0.3227, 0.7068], ["O", 0.948, 0.4176, 0.8897], ["Si", 0.0382, 0.6527, 0.9324], ["Si", 0.6562, 0.0124, 0.4908], ["Si", 0.2894, 0.1487, 0.9161], ["N", 0.7898, 0.8477, 0.6897], ["O", 0.2509, 0.9362, 0.8634], ["N", 0.2462, 0.9366, 0.7864], ["N", 0.0358, 0.0205, 0.497], ["N", 0.4096, 0.6587, 0.9442], ["O", 0.98, 0.0653, 0.759], ["N", 0.4432, 0.3677, 0.6575], ["Si", 0.6839, 0.7985, 0.8942], ["N", 0.5722, 0.8246, 0.7318], ["Si", 0.3909, 0.3249, 0.9467], ["O", 0.4441, 0.8344, 0.662], ["N", 0.3657, 0.6252, 0.8649], ["Si", 0.7449, 0.0922, 0.7862], ["Si", 0.9011, 0.066, 0.8634], ["Si", 0.0643, 0.4246, 0.5671], ["O", 0.7508, 0.7126, 0.4787], ["Si", 0.1838, 0.9052, 0.6979], ["Si", 0.4966, 0.1016, 0.8013], ["O", 0.6672, 0.6507, 0.6315], ["N", 0.4371, 0.8601, 0.8987], ["Si", 0.2762, 0.727, 0.9582], ["O", 0.6544, 0.0891, 0.4514], ["N", 0.4449, 0.0619, 0.7596], ["Si", 0.8243, 0.7023, 0.6949], ["N", 0.9516, 0.5524, 0.9515], ["Si", 0.8751, 0.8388, 0.9129], ["N", 0.0337, 0.0591, 0.8407], ["Si", 0.6582, 0.5229, 0.8199], ["Si", 0.6921, 0.9056, 0.7236], ["O", 0.4555, 0.2312, 0.8143], ["Si", 0.351, 0.2457, 0.8425], ["O", 0.0652, 0.4968, 0.6081], ["Si", 0.0771, 0.685, 0.7184], ["N", 0.5561, 0.5786, 0.4705], ["Si", 0.3343, 0.9219, 0.8246], ["Si", 0.4771, 0.4962, 0.4998], ["Si", 0.0664, 0.6372, 0.8389], ["N", 0.6911, 0.6607, 0.7985], ["O", 0.0825, 0.3511, 0.9478], ["Si", 0.3044, 0.6799, 0.8221], ["Si", 0.116, 0.2134, 0.9469], ["N", 0.109, 0.5656, 0.7437], ["O", 0.6891, 0.4268, 0.7877], ["N", 0.2072, 0.1297, 0.7502], ["N", 0.3176, 0.9454, 0.7104], ["O", 0.6297, 0.1091, 0.8107], ["N", 0.8556, 0.3434, 0.9576], ["N", 0.447, 0.0057, 0.8362], ["N", 0.5227, 0.9718, 0.4963], ["N", 0.88, 0.2012, 0.8826], ["Si", 0.1723, 0.0634, 0.4927], ["Si", 0.1604, 0.7342, 0.6327], ["N", 0.1651, 0.7274, 0.8175], ["N", 0.1581, 0.4571, 0.5303], ["O", 0.6373, 0.8983, 0.8659], ["Si", 0.6041, 0.1851, 0.9249], ["N", 0.0757, 0.2911, 0.8422], ["N", 0.9023, 0.8875, 0.457], ["N", 0.898, 0.867, 0.6164], ["O", 0.383, 0.1953, 0.8858], ["O", 0.6516, 0.455, 0.6692], ["O", 0.3258, 0.3446, 0.55], ["N", 0.7441, 0.8457, 0.9371], ["N", 0.3947, 0.4334, 0.9819], ["O", 0.0796, 0.7405, 0.5952], ["O", 0.7367, 0.53, 0.5211], ["Si", 0.627, 0.6873, 0.752], ["Si", 0.4228, 0.7148, 0.6394], ["N", 0.5052, 0.2399, 0.9551], ["N", 0.7285, 0.1428, 0.9461], ["N", 0.482, 0.6192, 0.6722], ["Si", 0.1942, 0.2686, 0.7391], ["O", 0.3208, 0.8243, 0.989], ["O", 0.2218, 0.4444, 0.6547], ["O", 0.1067, 0.2911, 0.572], ["O", 0.31, 0.5779, 0.79], ["Si", 0.4224, 0.6095, 0.7179], ["N", 0.3305, 0.5027, 0.719], ["O", 0.2463, 0.1636, 0.8306], ["Si", 0.7884, 0.1999, 0.6496], ["Si", 0.3293, 0.4007, 0.6816], ["N", 0.8112, 0.758, 0.8744], ["O", 0.1654, 0.8514, 0.6554], ["O", 0.898, 0.9692, 0.8973], ["O", 0.3837, 0.7916, 0.8182], ["O", 0.3548, 0.4469, 0.4836], ["Si", 0.805, 0.3521, 0.7814], ["O", 0.2795, 0.9884, 0.5108], ["Si", 0.0774, 0.1058, 0.7298], ["N", 0.2742, 0.2475, 0.9508], ["O", 0.7758, 0.4897, 0.5962], ["O", 0.9694, 0.164, 0.9506], ["N", 0.9263, 0.4261, 0.5524], ["Si", 0.4019, 0.4818, 0.8621], ["Si", 0.1418, 0.8362, 0.7833], ["Si", 0.2368, 0.5061, 0.7567], ["N", 0.3041, 0.3843, 0.8454], ["O", 0.1839, 0.0674, 0.4438], ["N", 0.8379, 0.0318, 0.8193], ["N", 0.549, 0.4773, 0.8513], ["N", 0.3764, 0.8555, 0.4545], ["Si", 0.9719, 0.5172, 0.7299], ["N", 0.981, 0.7843, 0.9407], ["Si", 0.4617, 0.6982, 0.5509], ["N", 0.7826, 0.9825, 0.5085], ["O", 0.3645, 0.7328, 0.7251], ["N", 0.4326, 0.4284, 0.9095], ["Si", 0.1682, 0.3877, 0.8231], ["Si", 0.9644, 0.4201, 0.9364], ["N", 0.8943, 0.4062, 0.7463], ["N", 0.0602, 0.2443, 0.7189], ["Si", 0.9204, 0.9357, 0.5046], ["Si", 0.4298, 0.8479, 0.7097], ["Si", 0.8293, 0.3436, 0.581], ["Si", 0.5227, 0.9652, 0.8754], ["Si", 0.8487, 0.2128, 0.9328], ["O", 0.5583, 0.3917, 0.5125], ["O", 0.2883, 0.6884, 0.6291], ["N", 0.9344, 0.6609, 0.7238], ["N", 0.6114, 0.5007, 0.9406], ["Si", 0.8405, 0.541, 0.5539], ["N", 0.1514, 0.1497, 0.9027], ["O", 0.2836, 0.2929, 0.7054], ["Si", 0.5765, 0.3414, 0.6583], ["Si", 0.4679, 0.5221, 0.95], ["O", 0.5925, 0.696, 0.535], ["Si", 0.3028, 0.9071, 0.9051], ["O", 0.013, 0.8752, 0.7942], ["O", 0.1285, 0.1439, 0.9895], ["O", 0.9391, 0.6518, 0.8211], ["O", 0.8672, 0.3608, 0.8228], ["O", 0.8673, 0.6424, 0.6542], ["N", 0.1599, 0.6431, 0.9666], ["Si", 0.5841, 0.4232, 0.8979], ["Si", 0.1251, 0.1587, 0.8538], ["O", 0.3915, 0.8048, 0.5337], ["Si", 0.6572, 0.6402, 0.4982], ["N", 0.7019, 0.6417, 0.7109], ["Si", 0.808, 0.6662, 0.8358], ["Si", 0.3126, 0.0304, 0.7517], ["Si", 0.9697, 0.0041, 0.8003], ["O", 0.477, 0.7158, 0.597], ["Si", 0.4497, 0.714, 0.8968], ["Si", 0.2006, 0.2975, 0.5369], ["O", 0.5862, 0.6994, 0.8934], ["Si", 0.6224, 0.5886, 0.6717], ["O", 0.3102, 0.0188, 0.9344], ["O", 0.6338, 0.2947, 0.8954], ["O", 0.5555, 0.0687, 0.9046], ["O", 0.1128, 0.5111, 0.8295], ["Si", 0.9405, 0.3169, 0.8583], ["Si", 0.6958, 0.379, 0.5097], ["Si", 0.3906, 0.9059, 0.5006], ["N", 0.8658, 0.2548, 0.6135], ["O", 0.7591, 0.5443, 0.8522], ["O", 0.8488, 0.2445, 0.6901], ["O", 0.9558, 0.8431, 0.5383], ["N", 0.4067, 0.5677, 0.538], ["Si", 0.7919, 0.62, 0.6163], ["O", 0.1068, 0.6421, 0.6676], ["O", 0.093, 0.0092, 0.6967], ["Si", 0.9503, 0.7887, 0.5813], ["N", 0.7374, 0.0089, 0.7476], ["Si", 0.0964, 0.4935, 0.654], ["Si", 0.3008, 0.4704, 0.5297], ["O", 0.7265, 0.3201, 0.5511], ["O", 0.2312, 0.8038, 0.9222], ["O", 0.8022, 0.0577, 0.6541]]}, "definitions": "The barrier for holes is the channel's valence edge less the insulator's, and that for electrons is the insulator's conduction edge less the channel's. By our own rule, the glass's valence edge passes over one filled level for every 20 anions, which in oxides usually puts it 0.2 to 0.7 eV under the highest, and with nitrogen can put it further. Its conduction edge passes over up to as many empty levels that are spread over fewer than ten atoms.", "notes_on_the_results": {"why_null": "Most of this design's stacks have no gap, so charge can cross their interfaces and pin the line-up. The mean barriers are left null, as are those of each stack with no gap."}, "run_times": ["r²SCAN and HSE06 on the channel's crystal in our DFT code (8 atoms): 28 s on 16 vCPUs (AMD EPYC).", "melt, quench and vibrations of the glass with PET-MAD, 6 runs (125 atoms): 1,807 to 3,124 s each on 4 vCPUs (AMD EPYC).", "r²SCAN relaxation of the glass in our DFT code, 5 runs (125 atoms): 89 to 434 s each on 16 vCPUs (AMD EPYC).", "levels of the glass in our DFT code, once with HSE06 and twice with dielectric-dependent PBE0, 5 runs (125 atoms): 281 to 481 s each on 16 vCPUs (AMD EPYC, Intel Xeon).", "r²SCAN relaxation of the glass in our DFT code, with no result: 279 s on 16 vCPUs (AMD EPYC).", "melt and quench of the insulator on the channel with PET-MAD, 10 runs (272 atoms): 718 to 1,257 s each on 16 vCPUs (Intel Xeon).", "r²SCAN relaxation of the stack in our DFT code, 10 runs (272 atoms): 244 to 571 s each on 16 vCPUs (AMD EPYC, Intel Xeon)."]}